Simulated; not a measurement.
{"formula": "Ti3Te", "space_group": "Pm-3m", "property": "orbital make-up of the electronic states", "method": {"name": "r²SCAN, with Löwdin's projections of the states", "program": "our DFT code", "known_error": "In our tests on 61 crystals, our DFT code and VASP agreed within 0.05 eV on a centre and 1 point on a share nine times in ten, but another choice of orbitals often changes a share by 10 to 60% of itself, and typically moves a centre by 0.1 eV, or by 0.3 for an early metal's d and 0.7 for a metal's p."}, "notes": ["Our DFT code projects the states on free atoms' orbitals, made orthogonal by Löwdin's method, and our own script averages over energy, so counts and shares are approximate.", "A shell's centre is the mean energy of the middle 80% of its filled states, over all its element's atoms, and its marks are the means around their 10% and 90% points. Its count includes its share of the bonds, so a formally empty shell has one too.", "Energies are from the Fermi level, and states are counted down to −17 eV. A shell may have gaps between its marks, so its centre is a mean and needn't be a level. Weight in a distant band can pull a mark far out, and the centre too.", "Densities of states are of both spins, and are converged to about 5%, except beside narrow peaks and in dips. Those at the Fermi level are averaged over about 0.1 eV, so beside a steep edge they take in its tail.", "The rest of the states lies in shells that aren't named, such as most elements' outer s, or in no orbital, as between the atoms. Most metals' empty p shells aren't projected on, so their neighbours' counts and shares take in part of that weight.", "These states are calculated without spin–orbit coupling, which would split Te 5p."], "caution": "The crystal's structure or ground state is in some doubt; see the notes after the results.", "values": {"filled_shells": {"Ti 3d": {"electrons_per_atom": 3.1, "centre_eV": -1.32, "lower_mark_eV": -4.5, "upper_mark_eV": -0.3}, "Te 5s": {"electrons_per_atom": 1.6, "centre_eV": -13.46, "lower_mark_eV": -13.9, "upper_mark_eV": -11.9}, "Te 5p": {"electrons_per_atom": 4.3, "centre_eV": -5.5, "lower_mark_eV": -6.7, "upper_mark_eV": -3.8}}, "states_at_the_fermi_level_per_eV_per_atom": 0.87, "mean_states_per_eV_per_atom_in_ranges_from_the_fermi_level": {"−1.5 to 0 eV": 1.18, "−0.3 to 0 eV": 0.85, "0 to 0.3 eV": 1.11, "0 to 1.5 eV": 0.89}, "shares_at_the_fermi_level_percent": {"Ti 3d": 88, "Te 5p": 1, "the rest": 11}, "states_at_the_fermi_level_per_eV_per_atom_of_its_element": {"Ti 3d": 1.02, "Te 5s": 0.007, "Te 5p": 0.042}}, "structure": {"cell": {"a": 4.138}, "sites": [["Ti", "3c", 0, 0.5, 0.5], ["Te", "1a", 0, 0, 0]], "relaxed_in": "r²SCAN", "starting_structure": "a calculated one from the Open Quantum Materials Database"}, "ground_state": {"method": "r²SCAN", "program": "our DFT code", "energy_above_hull_meV_per_atom": 114, "magnetic_order": "antiferromagnetic"}, "notes_on_the_results": {"notes": ["Within 1.5 eV of the Fermi level the density of states, per eV and atom and averaged over about 0.1 eV, is highest (1.73) at −0.75 eV. It stays above half of that from −1.38 to −0.23 eV. Within 1.5 eV of the Fermi level it is lowest (0.28) at +0.55 eV.", "The remaining notes are on the crystal's structure and ground state.", "Another structure of this formula, one built by analogy with a form of Zr₃Te, in space group I-4, lies 89 meV per atom below the crystal.", "DFT often gives a metal weak moments that the real one lacks, so this one's may not be real."]}, "run_times": {"this_property": ["Our DFT code, r²SCAN single point with density of states (8 atoms, 8×8×8 k-mesh, 14×14×14 k-mesh for the density of states, spin-polarised): 51 s on 16 vCPUs (Intel Xeon)."]}}